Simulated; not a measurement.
{"formula": "AgCd2AlO4", "space_group": "I-42m", "property": "point defect", "of": {"defect": "Sr on Ag's site"}, "method": {"name": "r²SCAN supercell at one k-point, searched from several starting structures in PBEsol, corrected for its size, and set against HSE06's band edges", "program": "VASP 6.6.1, with our DFT code for the band edges and the permittivity, and pydefect 0.10.1 for the correction"}, "notes": ["Charges from +1 to −1 were calculated, in a supercell of 64 atoms whose images lie 10.2 Å apart. There, at one mean-value k-point, away from Γ, VASP relaxed ten defect structures with PBEsol, and then, with r²SCAN, the best at each charge that the defect held. A relaxation stops, often at its first step in the second functional, once it is predicted to gain under 4 meV more in the first or 8 meV in the second, and that gain is counted. One that runs out of steps may have up to 50 meV left. The size correction (after Kumagai and Oba) uses a static permittivity of 9.7 to 19.1 by axis.", "Only the nearest neighbours are listed, so longer bonds may be left out.", "The remaining notes are on the crystal's structure and ground state.", "r²SCAN puts Cu's and Ag's filled d levels too high, so such a compound's gap is typically 0.8 to 1.5 eV too narrow, and can close."], "caution": "Some of these results are doubtful; see the notes after them.", "structure": {"cell": {"a": 5.116, "c": 8.756}, "sites": [["Ag", "2a", 0, 0, 0], ["Cd", "4d", 0, 0.5, 0.25], ["Al", "2b", 0, 0, 0.5], ["O", "8i", 0.2011, 0.2011, 0.3854]], "relaxed_in": "r²SCAN", "starting_structure": "a calculated one from the Alexandria database"}, "values": {"host_band_gap_eV": 1.36, "stable_charges": [1, 0], "transition_levels": [{"charges": "+1/0", "above_valence_band_eV": 1.34, "below_conduction_band_eV": 0.02, "kind": "shallow donor"}], "formation_energy_with_fermi_level_at_valence_band_top_eV": {"+1": -0.67, "0": 0.67}, "formation_energy_with_fermi_level_in_mid_gap_eV": 0.01, "growth_for_these_energies": {"chemical_potentials_from_elements_at_0_K_eV": {"Sr": -6.12, "Ag": 0.0}, "in_equilibrium_with": ["the phases into which the crystal would decompose, in its place", "elemental Ag", "solid AgAlO₂ from the Materials Project", "solid Al₂O₃ from the Materials Project", "solid SrAl₁₂O₁₉ from the Materials Project"]}}, "ground_state": {"method": "r²SCAN", "program": "our DFT code", "energy_above_hull_meV_per_atom": 93, "magnetic_order": "none"}, "notes_on_the_results": {"notes": ["Aligned by the mean electrostatic potential, HSE06's valence-band top lies 0.81 eV below r²SCAN's, and its conduction-band bottom 0.30 eV above r²SCAN's, whose gap is 0.25 eV with the supercell's settings. Unless it is said below, a deep level stays put while those edges move, so its depth changes by that edge's shift.", "The level (+1/0) is shallow: no deeper state of its electron was found by a search that began in PBEsol, and a hydrogen-like model with a calculated band mass of 0.24 free-electron masses binds it by roughly 0.022 eV.", "At a charge of +1, it has 4 O at 2.41 Å, where Ag had 4 O at 2.38 Å.", "By these energies the crystal can't form from O₂ at 1000 K and 1 bar (−1.10 eV for O), so, of the growths that its competing phases allow, the one that needs the least of that gas is taken, whether or not it is the best. These energies put the crystal 93 meV per atom above its competing phases of other formulas, so it is taken as level with them, which narrows the chemical potentials' range or fixes them.", "At a charge of −1 the extra electrons spread widely from each of the search's usual starting structures that settled in PBEsol, whose conduction band lies too low. So four distorted starting structures were relaxed again at a k-point where that band lies 0.90 eV higher. None gave a settled structure with those electrons localised in the gap. A DX centre isn't ruled out.", "With the Fermi level less than 0.67 eV above the valence-band top its energy is below zero, so it would form until it had pushed the Fermi level back. No growth is in equilibrium with so unstable a crystal. Its own atoms' chemical potentials are on average 0.09 eV higher than those that are used, and one element's may be many times that, which would shift the formation energies, but not the levels."], "on_the_method": {"known_error": "Twenty donors' levels were 0.15 eV from measured ones on average, but the seven deeper than 0.1 eV were 0.4 off and the worst 1.4; formation energies were 0.5 eV off for Schottky and Frenkel pairs, nearly all in halides, and a like calculation of neutral oxygen vacancies was 0.8 eV off."}}, "run_times": {"this_property": ["Our DFT code, r²SCAN single point (8 atoms, 75 k-points): 6 s on 4 vCPUs (AMD EPYC).", "Our DFT code, HSE06 single point with band energies (8 atoms, 147 k-points, bands at 2 k-points): 8.9 min on 16 vCPUs (AMD EPYC).", "Our DFT code, r²SCAN single point with band energies (8 atoms, 6×6×6 k-mesh, bands at 4 k-points): 7 s on 4 vCPUs (AMD EPYC).", "Our DFT code, r²SCAN DFPT Γ-point phonons, permittivity and Born charges with their ground state (8 atoms, 300 k-points, 9×9×9 k-mesh for the density and further k-points of its own for the field's response): 67 s on 16 vCPUs (AMD EPYC).", "Our DFT code, r²SCAN DFPT Γ-point phonons with their ground state (8 atoms, 12×12×12 k-mesh): 79 s on 16 vCPUs (AMD EPYC).", "pydefect, finite-size charge corrections, 9 runs: 2 to 3 s each on 4 vCPUs (AMD EPYC), summing to 21 s.", "Its runs, timed or not, include those on the perfect crystal, and any on an element, but not those behind its hull of competing phases."]}}